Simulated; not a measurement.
{"formula": "SrAlSi2", "space_group": "Pnma", "property": "relaxed structure and formation energy", "method": {"name": "r²SCAN", "program": "dft", "known_error": "On alloys and other crystals with few anions or none in our tests, it missed measured formation enthalpies by 0.05 eV per atom and volumes by 1.5% on average. Its competing phases and elements may have used any of our builds. Put on one zero, their energies agreed within 0.13 meV per atom in nine of ten, but about one magnetic run in fifty ended in another state."}, "notes": ["The hull is built from a list of measured and predicted phases of these elements, in the same method. Most of those were relaxed by a learned potential and then loosely by DFT, which in a few left the potential's cell as it was.", "The states at the Fermi level are averaged over about 0.1 eV.", "A label such as Sr1 counts that element's sites, in the structure's order.", "The formation energy is relative to fcc Sr (ferromagnetic in r²SCAN, unlike the real metal; the moments lower that metal by about 8 meV per Sr atom), fcc Al and diamond Si."], "caution": "Some of these results are doubtful; see the notes after them.", "structure": {"cell": {"a": 14.635, "b": 4.111, "c": 11.643}, "sites": [["Sr", "4c", 0.0717, 0.25, 0.2497], ["Sr", "4c", 0.2915, 0.25, 0.4654], ["Al", "4c", 0.0518, 0.25, 0.5652], ["Al", "4c", 0.3296, 0.25, 0.1749], ["Si", "4c", 0.0391, 0.25, 0.9736], ["Si", "4c", 0.0959, 0.25, 0.78], ["Si", "4c", 0.2578, 0.25, 0.74], ["Si", "4c", 0.3815, 0.25, 0.9719]], "relaxed_in": "r²SCAN", "before_relaxation": {"source": "a calculated one from the Alexandria database", "space_group": "Pnma", "cell": {"a": 14.252, "b": 4.321, "c": 11.179}, "sites": [["Sr", "4c", 0.0614, 0.25, 0.2487], ["Sr", "4c", 0.3007, 0.25, 0.4745], ["Al", "4c", 0.0561, 0.25, 0.5592], ["Al", "4c", 0.3166, 0.25, 0.1824], ["Si", "4c", 0.0291, 0.25, 0.968], ["Si", "4c", 0.104, 0.25, 0.7794], ["Si", "4c", 0.2731, 0.25, 0.7605], ["Si", "4c", 0.3754, 0.25, 0.966]]}}, "values": {"formation_energy_eV_per_atom": -0.293, "energy_above_hull_meV_per_atom": 89, "cohesive_energy_eV_per_atom": 3.97, "band_gap_eV": 0.0, "states_at_fermi_level_per_eV_per_atom": 0.21, "unenhanced_sommerfeld_coefficient_mJ_per_K2_per_mol_of_atoms": 0.48, "density_g_per_cm3": 3.24, "volume_Å3_per_atom": 21.89, "magnetic_order": "none", "dimensions_of_bonding": 3, "is_polar": false, "nearest_neighbours_Å": {"Si–Si": 2.4, "Al–Si": 2.48, "Sr–Si": 3.22}, "neighbours": {"Sr1": "9 Si at 3.22 to 3.69 Å and 4 Al (2 at 3.48, 1 at 3.65 and 1 at 3.69 Å) [1 more Si at 4.27 Å]", "Sr2": "10 Si at 3.22 to 3.69 Å and 4 Al (1 at 3.43, 2 at 3.65 and 1 at 3.69 Å)", "Al1": "4 Si (2 at 2.52, 1 at 2.53 and 1 at 2.58 Å), 4 Al (2 at 2.97 and 2 at 2.98 Å) and 2 Sr at 3.48 Å", "Al2": "5 Si (1 at 2.48, 2 at 2.54 and 2 at 2.63 Å), 2 Al at 2.98 Å and 4 Sr (1 at 3.43 and 3 at 3.65 Å)", "Si1": "3 Si (1 at 2.40 and 2 at 2.43 Å) and 6 Sr (2 at 3.22, 1 at 3.25 and 3 at 3.69 Å)", "Si2": "2 Si at 2.40 and 2.41 Å, 3 Al (1 at 2.58 and 2 at 2.63 Å) and 4 Sr (2 at 3.22 and 2 at 3.41 Å)", "Si3": "1 Si at 2.41 Å, 2 Al at 2.54 Å and 5 Sr (3 at 3.23 and 2 at 3.41 Å) [1 more Si at 3.25 Å]", "Si4": "4 Al (1 at 2.48, 2 at 2.52 and 1 at 2.53 Å), 1 Si at 3.25 Å and 4 Sr (2 at 3.26 and 2 at 3.37 Å)"}, "lowest_mixture_of_other_formulas": [{"formula": "SrAl2Si2", "space_group": "P-3m1", "share_of_atoms": 0.625, "formation_energy_eV_per_atom": -0.357, "structure_is_from": "the Materials Project"}, {"formula": "SrSi2", "space_group": "P4_132", "share_of_atoms": 0.375, "formation_energy_eV_per_atom": -0.424, "structure_is_from": "the Materials Project"}], "energy_above_that_mixture_meV_per_atom": 89}, "notes_on_the_results": {"notes": ["DFT reaches this structure both by itself and after a learned potential has taken the relaxation's first steps. No distortion of lower symmetry was looked for, except any that an order of spins or orbitals brings, so the crystal may be unstable against one.", "Another structure of this formula, one from Alexandria in space group P-3m1, lies 76 meV per atom below the crystal. That structure has a formation energy of −0.369 eV per atom and 22.9 Å³ per atom, and is listed with 8 atoms in its primitive cell. On its own mesh of k-points, that structure's gap is zero in r²SCAN.", "No moments survive from a start with parallel spins."]}, "run_times": {"relaxation_and_ground_state": ["The learned potential PET-MAD, first guess at the structure, which DFT may not use (32 atoms): 9 s on 4 vCPUs (AMD EPYC).", "r²SCAN single point, 2 runs (32 atoms, 12 k-points, spin-polarised): 70 to 98 s each on 4 vCPUs (Intel Xeon).", "r²SCAN single point, 3 runs (32 atoms): from 22 s (60 k-points, light settings) to 32 s (60 k-points, spin-polarised, light settings) on 16 vCPUs (Intel Xeon), summing to 81 s.", "r²SCAN relaxation, 3 runs (32 atoms): from 33 s (24 k-points, 8 steps) to 73 s (144 k-points, 7 steps) on 16 vCPUs (Intel Xeon), summing to 2.6 min.", "r²SCAN single point with band energies (32 atoms, 72 k-points, bands at 84 k-points): 87 s on 16 vCPUs (Intel Xeon).", "Together these used 98 vCPU-minutes."]}}